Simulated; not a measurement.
{"formula": "Cu3Al", "space_group": "Fm-3m", "property": "shifts of the vibrations at Γ with pressure", "method": {"name": "harmonic modes at Γ, from force constants by perturbation theory in r²SCAN, in cells with 2% less and more volume, with the shape and atoms relaxed", "program": "The DFT code, with our own scripts for the modes and their slopes", "known_error": "In our only test on a metal, Sb, the slope was nearly twice the measured one, while in 14 insulators without moments, half of 62 measured slopes, all under 10 cm⁻¹ per GPa, were met within 0.4."}, "notes": ["A Grüneisen parameter is −d ln ν/d ln V, and a slope is that times the frequency over the bulk modulus, both at zero pressure and 0 K.", "In our tests, two codes' Grüneisen parameters differed by up to 0.15 for lines above 170 cm⁻¹, and mostly by up to 0.4 for those from 90 to 150, and none under 90 was compared. For a line near 90 cm⁻¹ that pressure softens fast, they were −5.9 and −4.4.", "The k-points can move a metal's low modes far: in our tests a denser mesh raised one by half in one metal, and made a large imaginary one real in another.", "The remaining notes are on the crystal's structure and ground state.", "A real form can lie above another if it is made at high pressure or temperature. DFT can also misrank two forms, as r²SCAN puts rutile above anatase, and hcp Co above bcc."], "caution": "Some of these results are doubtful; see the notes after them.", "values": {"highest_mode_slope_cm-1_per_GPa": 3.6, "highest_mode_gruneisen_parameter": 1.82, "least_gruneisen_parameter_of_modes_from_50_cm-1": 1.82, "modes": [{"frequency_cm-1": 166, "symmetry": "T2g", "allowed_in": "Raman", "gruneisen_parameter": 2.4, "slope_cm-1_per_GPa": 2.7, "kinetic_energy_and_motion": "Cu 100%"}, {"frequency_cm-1": 196, "symmetry": "T1u", "allowed_in": "infrared", "gruneisen_parameter": 2.37, "slope_cm-1_per_GPa": 3.1, "kinetic_energy_and_motion": "Cu 91%"}, {"frequency_cm-1": 302, "symmetry": "T1u", "allowed_in": "infrared", "gruneisen_parameter": 1.82, "slope_cm-1_per_GPa": 3.6, "kinetic_energy_and_motion": "Al 79%, Cu 21%"}], "bulk_modulus_GPa": 151}, "structure": {"cell": {"a": 5.782}, "sites": [["Cu", "4a", 0, 0, 0], ["Cu", "8c", 0.25, 0.25, 0.25], ["Al", "4b", 0.5, 0.5, 0.5]], "relaxed_in": "r²SCAN", "starting_structure": "a calculated one from the Materials Project"}, "ground_state": {"method": "r²SCAN", "program": "dft", "energy_above_hull_meV_per_atom": 17, "magnetic_order": "none"}, "notes_on_the_results": {"notes": ["If it's really a metal, free electrons largely hide the infrared lines.", "In its harmonic spectrum, by frozen waves, a mode at Γ or on the zone's boundary is too soft, beside the calculation's noise, to be sure of its frequency or that it's real.", "The remaining notes are on the crystal's structure and ground state.", "The crystal lies 17 meV per atom above another structure of this formula, one from the Materials Project in space group Pmmn."]}, "run_times": {"this_property": ["r²SCAN relaxation in a fixed cell, 3 runs (4 atoms, 16×16×16 k-mesh, 1 step): 9 to 10 s each on 4 vCPUs (AMD EPYC), summing to 28 s.", "r²SCAN DFPT Γ-point phonons with their ground state, 3 runs (4 atoms, 16×16×16 k-mesh): 1.8 to 2.0 min each on 16 vCPUs (AMD EPYC), summing to 5.7 min.", "Together these used 93 vCPU-minutes."]}}